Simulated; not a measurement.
{"formula": "Hf5Co4Ru", "space_group": "P4/mmm", "property": "relaxed structure and formation energy", "method": {"name": "r²SCAN", "program": "our DFT code", "known_error": "On magnetic metals in our tests, it missed measured formation enthalpies by 0.08 eV per atom and volumes by 2% on average. Its competing phases and elements may have used any of our builds. Put on one zero, their energies agreed within 0.13 meV per atom in nine of ten, but about one magnetic run in fifty ended in another state."}, "notes": ["A learned potential took the relaxation's first steps, and DFT finished it. No distortion of lower symmetry was looked for, except any that an order of spins or orbitals brings, so the crystal may be unstable against one.", "The values with spin–orbit coupling rest on a further run, with no atom moved and the spins started along c. All the others leave it out. In our tests on six compounds, our DFT code and VASP differed by 0.01 eV per atom on average in the coupling's effect on the formation energy.", "The hull is built from a list of measured and predicted phases of these elements, in the same method. Most of those were relaxed by a learned potential and then loosely by DFT, which in a few left the potential's cell as it was.", "In our tests the cohesive energies of 22 transition metals missed by 0.4 eV per atom on average, and a compound carries its elements' errors in proportion.", "The states at the Fermi level are averaged over about 0.1 eV.", "A label such as Hf1 counts that element's sites, in the structure's order.", "The formation energy is relative to hcp Hf, ferromagnetic fcc Co (lower in r²SCAN than its usual form) and hcp Ru.", "Our list of phases has no other structure of this formula, so none was compared.", "r²SCAN puts the magnetic metals Cr, Fe and Co too low in energy beside many of their compounds, so one that has been made can seem unstable, most of all where that element is among its competing phases. In our tests, the formation energies of CoSb, Co₂P, Zr₂Co, HfCo₂, FeGe, FeSi and Cr₃Si lay about 0.1 to 0.2 eV per atom above measured ones, but those of Pt's alloys with Cr or Fe (CrPt₃, FePt, FePt₃ and Fe₃Pt) lay about as far below.", "r²SCAN can give a metal moments that are too large, or that the real one lacks, and can choose the wrong order."], "values": {"formation_energy_eV_per_atom": -0.495, "energy_above_hull_meV_per_atom": 8, "cohesive_energy_eV_per_atom": 6.2, "band_gap_eV": 0.0, "states_at_fermi_level_per_eV_per_atom": 0.38, "unenhanced_sommerfeld_coefficient_mJ_per_K2_per_mol_of_atoms": 0.89, "density_g_per_cm3": 12.66, "volume_Å3_per_atom": 16.12, "magnetic_order": "ferromagnetic", "kind_of_order_is_decided_in_this_method": true, "net_moment_μB_per_formula_unit": 4.02, "formation_energy_with_spin_orbit_eV_per_atom": -0.506, "band_gap_with_spin_orbit_eV": 0.0, "states_at_fermi_level_with_spin_orbit_per_eV_per_atom": 0.38, "dimensions_of_bonding": 3, "is_polar": false, "nearest_neighbours_Å": {"Hf–Co": 2.75, "Hf–Ru": 2.78}, "neighbours": {"Hf1": "8 Co at 2.75 Å and 6 Hf (2 at 3.16 and 4 at 3.18 Å)", "Hf2": "8 Co (4 at 2.75 and 4 at 2.76 Å) and 6 Hf (2 at 3.16 and 4 at 3.18 Å)", "Hf3": "4 Co at 2.75 Å, 4 Ru at 2.78 Å and 6 Hf (1 at 3.16, 4 at 3.18 and 1 at 3.27 Å)", "Co1": "8 Hf (4 at 2.75 and 4 at 2.76 Å) and 6 Co (1 at 3.15, 1 at 3.17 and 4 at 3.18 Å)", "Co2": "8 Hf at 2.75 Å, 5 Co (1 at 3.17 and 4 at 3.18 Å) and 1 Ru at 3.21 Å", "Ru": "8 Hf at 2.78 Å, 4 Ru at 3.18 Å and 2 Co at 3.21 Å"}, "lowest_mixture_of_other_formulas": [{"formula": "HfCo", "space_group": "Pm-3m", "share_of_atoms": 0.8, "formation_energy_eV_per_atom": -0.412, "structure_is_from": "the Materials Project"}, {"formula": "HfRu", "space_group": "Pm-3m", "share_of_atoms": 0.2, "formation_energy_eV_per_atom": -0.864, "structure_is_from": "the Materials Project"}], "energy_above_that_mixture_meV_per_atom": 8}, "structure": {"cell": {"a": 3.183, "c": 15.916}, "sites": [["Hf", "1a", 0, 0, 0], ["Hf", "2g", 0, 0, 0.1988], ["Hf", "2g", 0, 0, 0.3972], ["Co", "2h", 0.5, 0.5, 0.0988], ["Co", "2h", 0.5, 0.5, 0.2982], ["Ru", "1d", 0.5, 0.5, 0.5]], "relaxed_in": "r²SCAN", "before_relaxation": {"source": "a calculated one from the Alexandria database", "space_group": "P4/mmm", "cell": {"a": 3.184, "c": 15.839}, "sites": [["Hf", "1a", 0, 0, 0], ["Hf", "2g", 0, 0, 0.198], ["Hf", "2g", 0, 0, 0.396], ["Co", "2h", 0.5, 0.5, 0.0988], ["Co", "2h", 0.5, 0.5, 0.2971], ["Ru", "1d", 0.5, 0.5, 0.5]]}}, "repeats": [{"of": "relaxation and ground state", "report": ["VASP relaxed Hf₅Co₄Ru again in r²SCAN, from our DFT code's structure but with its own starting spins, with VASP's own PAW files and energies of the elements. Our DFT code's values are in brackets.", "It has space group P4/mmm, with a = 3.178 Å (3.183 Å), c = 15.906 Å (15.916 Å), and no atom shifted by more than 0.007 Å within the cell.", "Formation energy: −0.512 eV per atom (−0.495).", "Volume: 16.06 Å³ per atom (16.12).", "Gap: 0.00 eV (0.00).", "Net moment: 3.98 μB per formula unit (4.02).", "Largest site moment: 1.45 μB (1.45).", "Magnetism: ferromagnetic, with a net moment of 3.98 μB per formula unit (μ₀M = 0.288 T). The moments within atomic spheres, whose radii are about 0.4 of each atom's shortest bond and so grow with it, are Hf1 −0.19, Hf2 −0.17, Hf3 −0.09, Co1 1.45, Co2 1.45, Ru 0.04 μB.", "This is the lowest state found from 25 collinear starts (one more did not converge). On the structure relaxed from parallel spins, rougher runs with fewer k-points give the states these energies in meV per Co, by the share of pairs that are opposed: parallel, 0; none of Co1–Co1 at 3.15 Å, none of Co1–Co2 at 3.15 Å and all of Co2–Co2 at 6.41 Å, +12.8; all of Co1–Co1 at 3.15 Å, none of Co1–Co2 at 3.15 Å and none of Co2–Co2 at 6.41 Å, +25. With each relaxed and with the full k-points, the best other state lies 11.3 meV per Co higher. The list leaves out further states, from +32 up."], "run_times": {"this_calculation": ["The learned potential PET-OMat, finite-difference Hessian to precondition DFT's relaxation, 4 runs: from 11 s to 15 s (both of those: 10 atoms) on 4 vCPUs (AMD EPYC), summing to 51 s."]}}], "run_times": {"relaxation_and_ground_state": ["The learned potential PET-OMat, first guess at the structure, which DFT may not use (10 atoms): 11 s on 4 vCPUs (AMD EPYC).", "Our DFT code, r²SCAN single point, 8 runs (10 atoms): from 13 s (50 k-points, spin-polarised) to 65 s (512 k-points, spin-polarised) on 4 vCPUs, summing to 5.2 min.", "Our DFT code, r²SCAN single point, 23 runs (spin-polarised): from 12 s (20 atoms, 144 k-points, light settings) to 2.7 min (40 atoms, 144 k-points) on 16 vCPUs, summing to 11 min.", "Our DFT code, r²SCAN relaxation, 3 runs (spin-polarised, 5 steps): from 17 s (10 atoms, 288 k-points) to 3.9 min (40 atoms, 72 k-points) on 16 vCPUs (AMD EPYC), summing to 5.5 min.", "Our DFT code, r²SCAN single point with band energies (10 atoms, 512 k-points, bands at 162 k-points, spin-polarised): 32 s on 16 vCPUs (AMD EPYC).", "Our DFT code, r²SCAN single point with density of states (10 atoms, 162 k-points, 1,296-point k-mesh for the density of states, spin-polarised): 21 s on 16 vCPUs (AMD EPYC).", "Our DFT code, r²SCAN+SOC single point with density of states (10 atoms, 162 k-points, 1,296-point k-mesh for the density of states): 47 s on 16 vCPUs (AMD EPYC).", "Together these used 5.3 vCPU-hours."]}}